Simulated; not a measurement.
{"formula": "CrSbO5", "space_group": "C2/c", "property": "lattice thermal conductivity", "of": {"temperature_K": 600}, "method": {"name": "the phonons' Boltzmann equation with three-phonon, four-phonon and isotope scattering but none by spins, and wave-like tunnelling between branches, on forces from r²SCAN+U", "program": "The DFT code, phono3py 4.13 and FourPhonon 1.3, with our own scripts for the force constants", "known_error": "In our test of r²SCAN near 300 K on 7 crystals with such strongly damped phonons, it was typically a factor of 1.4 from the measured value, and mostly too low. None of those was a metal or a magnet, or held hydrogen."}, "notes": ["The crystal is taken as perfectly ordered, and any mixing of its elements on one kind of site, as in a solid solution, would usually lower the conductivity, and greatly if their masses differ widely.", "The conductivity is a mean over directions, for the perfect lattice as it is at 0 K, whether or not that survives to this temperature.", "The force constants were fitted to the forces in 50 randomly displaced supercells, with Born charges found by perturbation theory with PBEsol+U, on the crystal as relaxed in that, with a U of 2.8 eV on Cr.", "The forces are those of the antiferromagnetic state that was calculated, at 0 K. Heat that the spins carry is left out, and so is their scattering of phonons. That scattering would lower the lattice's part, above all where the spins are disordered. In our test at 300 K, MnF₂, MnO and MnTe, and NiO and Fe₂O₃ with a U, came out at 0.7 to 1.4 times their measured conductivities, but Cr₂O₃ at 3.4 times.", "The strongest bonds set the cubic forces' share, which says little of a loosely held atom.", "The carriers' medians are weighted by the heat that each mode carries, and that of the free path needn't be the product of the other two. These medians follow whichever modes still carry the heat, so more scattering can raise them.", "Branches are counted from the lowest at each wavevector.", "The phonons' mesh has 490 wavevectors, and a listed mode's share of the heat is that of all its equivalent wavevectors together. The modes nearest Γ also stand for the longer waves that the mesh misses, so their shares, and those of the lowest frequencies, depend on the mesh. The four-phonon rates are sampled at random, so the lifetime and share of a mode that is scattered mostly that way can be far off.", "Tunnelling between branches is in the conductivity, and is left out of the shares of the heat and of the medians.", "An element's sites are numbered in the order in which the structure lists them.", "The heat capacity and the diffusivity too are the vibrations' alone.", "Wavevectors q are in the reciprocal axes of the conventional cell.", "The values leave out spin–orbit coupling.", "The remaining notes are on the crystal's structure and ground state.", "r²SCAN+U can choose the wrong magnetic order, or give one to a crystal that really has none."], "caution": "Some of these results are doubtful; see the notes after them.", "structure": {"cell": {"a": 6.821, "b": 8.603, "c": 7.157, "beta": 112.81}, "sites": [["Cr", "4e", 0, 0.3328, 0.25], ["Sb", "4a", 0, 0, 0], ["O", "4e", 0, 0.9167, 0.25], ["O", "8f", 0.0971, 0.2103, 0.1213], ["O", "8f", 0.1915, 0.4429, 0.421]], "relaxed_in": "r²SCAN+U (U = 1 eV on Cr)", "starting_structure": "a calculated one from the Open Quantum Materials Database"}, "values": {"conductivity_W_per_m_K": 4.3, "conductivity_by_axis_W_per_m_K": {"a": 4.1, "b": 3.3, "c": 5.3}, "isotopically_pure_conductivity_W_per_m_K": 4.3, "conductivity_in_100_nm_grains_W_per_m_K": 3.4, "conductivity_by_axis_within_one_100_nm_grain_W_per_m_K": {"a": 3.3, "b": 2.8, "c": 4.2}, "frequency_below_which_heat_is_carried_in_100_nm_grains_cm-1": {"50%": 72, "90%": 217}, "percent_of_heat_by_the_lowest_three_branches_in_100_nm_grains": 67, "lattice_thermal_diffusivity_mm2_per_s": 1.6, "isochoric_heat_capacity_MJ_per_m3_K": 2.71, "heat_carriers": {"median_free_path_nm": 18, "median_speed_km_per_s": 2.9, "median_lifetime_ps": 5.4, "percent_of_heat_capacity_that_carries_half_the_heat": 1.4}, "frequency_below_which_heat_is_carried_cm-1": {"50%": 63, "90%": 182}, "percent_of_heat_by_frequency_cm-1": {"0 to 50": 32, "50 to 100": 42, "100 to 150": 13, "150 to 200": 4, "200 to 250": 2, "250 to 300": 2, "over 300": 5}, "percent_of_heat_by_branch": {"1": 24, "2": 30, "3": 19, "4": 8, "5": 3, "6": 3, "7 to 42": 12}, "modes_that_carry_the_most_heat": [{"branch": 3, "at": "q = (0, 0, 1/7)", "equivalent_wavevectors": 2, "frequency_cm-1": 47, "speed_km_per_s": 6.2, "lifetime_ps": 17, "percent_of_heat": 2.6}, {"branch": 3, "at": "q = (1/7, 0, −1/7)", "equivalent_wavevectors": 2, "frequency_cm-1": 47, "speed_km_per_s": 6.2, "lifetime_ps": 14, "percent_of_heat": 2.2}, {"branch": 2, "at": "q = (0, 0, 1/7)", "equivalent_wavevectors": 2, "frequency_cm-1": 29, "speed_km_per_s": 4.2, "lifetime_ps": 29, "percent_of_heat": 2.0}, {"branch": 3, "at": "q = (0, 1/5, 1/7)", "equivalent_wavevectors": 4, "frequency_cm-1": 53, "speed_km_per_s": 4.8, "lifetime_ps": 10, "percent_of_heat": 1.8}, {"branch": 3, "at": "q = (1/7, 1/5, −1/7)", "equivalent_wavevectors": 4, "frequency_cm-1": 52, "speed_km_per_s": 5.2, "lifetime_ps": 9.0, "percent_of_heat": 1.7}, {"branch": 2, "at": "q = (1/7, 0, 0)", "equivalent_wavevectors": 2, "frequency_cm-1": 23, "speed_km_per_s": 3.0, "lifetime_ps": 38, "percent_of_heat": 1.4}, {"branch": 2, "at": "q = (0, 1/5, 1/7)", "equivalent_wavevectors": 4, "frequency_cm-1": 43, "speed_km_per_s": 4.0, "lifetime_ps": 12, "percent_of_heat": 1.4}, {"branch": 1, "at": "q = (1/7, 0, 0)", "equivalent_wavevectors": 2, "frequency_cm-1": 21, "speed_km_per_s": 2.7, "lifetime_ps": 40, "percent_of_heat": 1.2}], "heat_capacity_weighted_anharmonic_linewidth_percent_of_frequency": 4.0, "cubic_forces_at_classical_thermal_displacements_percent_of_harmonic": 22, "four_phonon_percent_of_heat_carrying_phonons_scattering": 23, "tunnelling_percent_of_conductivity": 11}, "ground_state": {"method": "r²SCAN+U", "program": "dft", "energy_above_hull_meV_per_atom": 120, "magnetic_order": "antiferromagnetic"}, "notes_on_the_results": {"notes": ["Those differ slightly, which adds to the error of any difference between the runs, and can by itself fail a check.", "The conductivity would be 30% higher without four-phonon scattering, and 1% lower in the relaxation-time approximation.", "Our own correction for the longest sound waves, which phono3py's mesh samples poorly, gives 10% of the conductivity.", "The grains' walls are taken to scatter every phonon. The conductivity in grains includes 0.48 W/(m K) of tunnelling, which was calculated again with the walls' scattering added to the modes' widths. The values by axis within one grain include tunnelling.", "Tunnelling isn't calculated again for the mean values without four-phonon scattering and with one isotope of each element, but is held at 0.48 W/(m K).", "By the fitted force constants, the lowest optical mode at Γ is 68 cm⁻¹, with 77% of its kinetic energy on O (47% on O3 and 16% on O2) and 23% on Cr; and the lowest mode of the waves that double the cell, at q = (1/2, 1/2, 0), is 52 cm⁻¹, with 47% of its kinetic energy on Sb, 30% on O (14% on O2 and 11% on O3) and 23% on Cr. A mode can be low because its atoms are heavy, so these shares needn't show which atom is held most loosely.", "At 600 K its phonons are strongly damped. Heat then also shifts their frequencies, which is left out, and can change the value by a third or more.", "A separate calculation of its harmonic spectrum, by frozen waves, found no imaginary mode at its own wavevectors.", "The remaining notes are on the crystal's structure and ground state.", "In our tests on oxides of tetravalent or pentavalent Cr, so narrow a gap in r²SCAN with a U was typically a quarter of HSE06's. So it may be several times too narrow, though the only one that we could set against measurement was too wide."]}, "run_times": {"this_property": ["Drawing of randomly displaced supercells: 3 s on 4 vCPUs (AMD EPYC).", "r²SCAN+U single point, 53 runs (spin-polarised): from 37 s (84 atoms, 6 k-points) to 7.1 min (140 atoms, 4 k-points) on 16 vCPUs (AMD EPYC), summing to 2.1 h.", "r²SCAN+U single point (112 atoms, 6 k-points, spin-polarised): 6.4 min on 16 vCPUs (AMD EPYC).", "PBEsol+U single point, 2 runs (28 atoms, 24 k-points, spin-polarised): 19 to 27 s each on 4 vCPUs (AMD EPYC).", "PBEsol+U single point, 2 runs (28 atoms, spin-polarised): 18 s (120 k-points) and 33 s (128 k-points) on 16 vCPUs.", "PBEsol+U search for the lowest filling of the orbitals (28 atoms, 8 k-points, spin-polarised, light settings): 2.3 min on 4 vCPUs (AMD EPYC).", "PBEsol+U relaxation (28 atoms, 48 k-points, spin-polarised, 6 steps): 20 s on 16 vCPUs (AMD EPYC).", "PBEsol+U single point with band energies, 2 runs (28 atoms, 120 k-points, spin-polarised): 38 s (bands at 40 k-points) and 42 s (bands at 127 k-points) on 16 vCPUs (AMD EPYC).", "PBEsol+U DFPT permittivity and Born charges with their ground state (28 atoms, 60 k-points, further k-points of its own for the field's response, spin-polarised): 2.7 min on 16 vCPUs (Intel Xeon).", "phono3py and FourPhonon, phonon Boltzmann transport with three-phonon scattering and randomly sampled four-phonon processes, after a fit of force constants to given forces (14 atoms, 490 three-phonon q-points): 5.8 min on 16 vCPUs (Intel Xeon).", "Together these used 38 vCPU-hours."]}}